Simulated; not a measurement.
{"material": "amorphous SiO₂/largely crystalline HfO₂ with an oxide layer of 50% Dy and 50% Gd", "family": "dipole layers between amorphous silica and largely crystalline hafnia", "design": {"dopant": "Dy", "codopant": "Gd", "share": 50}, "added_cations_1e14_per_cm2": {"Dy": 3.63, "Gd": 3.63}, "method": "Learned potentials made this structure. NEP89 quenched the two films, and PET-MAD relaxed them, and then, with every mass set to 25 u, melted the middle of the stack at 5000 K, held it at 3200 K for 4.5 ps, cooled it to 1400 K in 9 ps and then to 100 K, and relaxed it. r²SCAN in VASP at 420 eV (PAW, Γ point, dipole correction) then relaxed it for up to 12 steps, towards 0.12 eV/Å. Atoms tagged 0 stayed where the potentials put them, and those tagged 2 moved as one body. A threshold shift is the vacuum step of a blank, which is the same stack with a layer of HfO₂, less this stack's. The learned potential is poor for open 4f shells, so it melted Y in place of Dy, and only the DFT relaxation tells the two apart. There Dy is trivalent, with its 4f electrons held in the core, so their levels are left out of the gap. The learned potential is poor for open 4f shells, so it melted Y in place of Gd, and only the DFT relaxation tells the two apart. There Gd is trivalent, with its 4f electrons held in the core, so their levels are left out of the gap. Our DFT code has no PAW file of Eu, Gd or Yb with 4f in the core, so VASP calculated these cells. The undoped ones are our DFT code's.", "check_against_measurements": "This method missed its check: for six elements, differences between mean shifts were 0.32 V off, where 0.25 was allowed and predicting no change gives 0.44. That supports a large change's direction, and not its size. The other quantities are unchecked. Measured with Dy alone, in other stacks: about −0.25 V from a 1 nm cap, of which an unknown share reached the interface (Van Elshocht et al., Journal of Vacuum Science and Technology B 27, 209, 2009). Measured with Gd alone, in other stacks: about −0.35 V from a cap of unknown dose, though +0.11 V without the gate's silicon overlayer (Caraveo-Frescas et al., Applied Physics Letters, 2012).", "limits": "There is no silicon channel, gate metal or fixed charge, and the layer was put at the interface by hand. The potentials have no explicit long-range electrostatics. PET-MAD's energies favour large dipoles more than r²SCAN's do, so it probably exaggerates differences between layers. The slab's free faces can set its gap. The melt's height is fixed by an assumed volume for each oxide, which the added thickness mostly repeats.", "note": "This is one small glass. Its step scatters from glass to glass by 0.6 to 1.2 V, depending on the layer, so only the mean of many is a prediction. A state's shares are of its weight inside VASP's PAW spheres, and another division would give other shares.", "caution": "Some of these results are doubtful; see the notes after them.", "zero_of_the_shifts": "The blank only adds HfO₂ to HfO₂, which should shift nothing, yet its vacuum step lies 0.26 ± 0.05 V from that of the stack with no layer, for an unknown cause. So the zero of these shifts is unsure by about that much, and those from the blank were mostly more negative than the measured ones.", "threshold_shift_of_all_cells_V": {"mean": -0.397, "standard_error": 0.07, "cells": 128, "mean_from_the_stack_with_no_layer": -0.133}, "r2SCAN": {"vacuum_step_hafnia_less_silica_eV": -1.193, "slab_gap_eV": 3.376, "highest_filled_state_shares": {"O": 0.87, "Si": 0.0, "Hf": 0.02, "Gd": 0.1, "Dy": 0.0}, "lowest_empty_state_shares": {"O": 0.15, "Si": 0.0, "Hf": 0.85, "Gd": 0.0, "Dy": 0.0}, "threshold_shift_V": -0.366, "largest_force_left_eV_per_angstrom": 0.243, "dopants": {"Dy": {"effective_coordination_number": 5.44, "oxygen_bond_angstrom": 2.278, "share_of_its_oxygens_on_Si": 0.43, "share_of_its_oxygens_on_Hf": 0.62}, "Gd": {"effective_coordination_number": 4.44, "oxygen_bond_angstrom": 2.255, "share_of_its_oxygens_on_Si": 0.5, "share_of_its_oxygens_on_Hf": 0.56}}, "Si_O_Si_bridges": 41, "oxygens_on_one_Si": 14, "O_O_bonds": 0}, "structure_from_the_learned_potentials": {"cell_angstrom": [10.5, 10.5, 29.0], "elements": "O O Si O O O O Si Si O O Si O O O Si O O Si Si Si O O Si O O O Si O O Si Si O O O O O Si Si O O O Si Si O O Si O O Si O O O O O O O O O Si O Si Si O O O O Si Si O O Si O Hf O Hf O Hf Hf O O Hf Hf O O O O Hf O O O O O O O Hf O Hf O Hf O Hf O O Hf O O Hf O O O Hf O Hf O O O O O Hf O O O Hf O O O O Hf Hf O Hf Hf Hf O O O Hf O O O O O Hf Gd O Dy O O O Gd Dy Dy O Gd Gd O O O O Dy O O O", "tags": "01110100010100111001001000001100110001001010111011101010000110101111011111221112112122221122211211111212211122222222111112111212122112122221122211111111111111111111", "positions_angstrom": [[2.293, 9.936, 7.08], [6.955, 10.357, 10.418], [3.612, 7.015, 11.375], [2.628, 5.833, 10.497], [10.026, 10.475, 7.286], [0.507, 6.838, 14.85], [7.614, 9.796, 5.977], [3.198, 8.731, 6.486], [0.568, 2.601, 8.553], [3.48, 8.678, 11.588], [9.346, 1.275, 5.189], [3.311, 9.846, 12.808], [1.461, 1.271, 8.561], [9.196, 4.045, 5.32], [8.152, 3.128, 11.464], [6.289, 6.351, 9.697], [7.48, 8.787, 12.475], [6.15, 9.936, 8.132], [1.002, 10.329, 7.98], [6.701, 3.8, 11.538], [3.392, 6.002, 7.362], [3.493, 7.612, 7.639], [6.391, 4.646, 12.888], [0.441, 7.893, 5.686], [5.853, 1.203, 6.171], [0.282, 7.858, 7.327], [1.754, 5.787, 7.429], [6.083, 5.442, 6.628], [7.32, 7.579, 10.039], [5.644, 2.547, 11.527], [0.398, 6.431, 8.138], [9.341, 2.633, 6.109], [6.606, 4.882, 10.311], [4.49, 0.7, 9.994], [2.081, 8.043, 5.414], [0.166, 2.857, 7.011], [4.703, 9.292, 6.004], [2.871, 4.397, 9.652], [6.062, 10.117, 6.516], [10.09, 9.16, 5.104], [3.393, 3.166, 10.58], [6.029, 2.026, 8.631], [7.129, 4.742, 14.352], [9.2, 10.286, 5.88], [0.957, 9.38, 9.354], [1.462, 3.869, 9.068], [0.155, 8.332, 10.31], [9.614, 5.577, 7.542], [10.274, 1.788, 12.28], [4.225, 1.855, 11.119], [9.917, 2.532, 9.694], [6.267, 6.156, 8.071], [3.316, 6.43, 12.829], [4.55, 5.86, 6.161], [3.524, 0.931, 12.269], [10.116, 6.56, 5.174], [7.469, 5.895, 5.854], [5.995, 3.833, 6.632], [8.076, 2.392, 7.089], [5.944, 0.521, 9.321], [0.611, 8.018, 11.818], [9.087, 5.544, 5.965], [9.768, 2.993, 11.276], [3.85, 4.76, 8.332], [9.264, 9.194, 10.599], [5.379, 7.301, 17.097], [4.946, 6.863, 10.465], [4.04, 6.479, 17.419], [6.465, 2.39, 7.114], [0.038, 4.328, 11.745], [0.125, 6.833, 9.651], [7.649, 8.944, 10.882], [8.254, 7.239, 18.058], [8.093, 0.719, 19.857], [4.737, 0.474, 21.886], [8.229, 1.736, 23.465], [9.514, 1.994, 16.652], [1.148, 5.978, 19.56], [2.99, 3.166, 18.643], [6.475, 2.887, 23.894], [4.39, 2.082, 17.734], [9.926, 8.594, 18.573], [9.975, 4.322, 22.363], [9.521, 1.969, 19.518], [4.736, 5.724, 21.88], [9.982, 0.446, 23.839], [1.226, 0.48, 21.882], [4.731, 6.984, 23.462], [9.752, 8.92, 16.404], [1.321, 2.085, 18.364], [9.985, 8.137, 23.892], [8.232, 8.452, 22.079], [4.734, 8.451, 22.074], [6.44, 9.731, 20.224], [0.668, 7.02, 17.781], [4.73, 1.736, 23.465], [9.992, 9.898, 20.241], [4.845, 5.759, 19.899], [6.901, 9.228, 15.873], [8.434, 0.203, 16.18], [2.772, 10.455, 16.124], [1.227, 1.737, 23.464], [6.365, 7.071, 19.7], [1.226, 3.204, 22.072], [1.228, 6.987, 23.459], [3.138, 1.841, 20.094], [1.09, 9.672, 18.241], [10.059, 3.313, 18.109], [6.486, 0.446, 23.837], [4.729, 3.198, 22.07], [2.978, 5.694, 23.824], [9.982, 9.574, 22.366], [8.225, 5.73, 21.882], [2.978, 4.317, 22.36], [8.226, 3.203, 22.074], [1.22, 5.727, 21.879], [8.198, 9.934, 18.246], [2.995, 4.634, 20.217], [6.444, 4.584, 20.245], [1.315, 5.406, 16.02], [5.019, 9.891, 18.074], [2.979, 8.134, 23.89], [6.454, 1.765, 19.468], [4.751, 0.578, 19.696], [10.16, 4.616, 19.983], [6.48, 5.694, 23.838], [3.374, 6.91, 18.881], [6.479, 8.136, 23.896], [6.505, 8.554, 18.284], [6.485, 9.57, 22.368], [8.237, 0.479, 21.883], [1.382, 0.491, 19.717], [8.204, 5.8, 19.661], [6.478, 4.321, 22.364], [9.964, 7.11, 20.012], [9.977, 2.888, 23.892], [2.979, 0.445, 23.832], [8.231, 6.984, 23.466], [2.978, 2.886, 23.89], [1.544, 4.569, 18.0], [3.005, 9.862, 20.249], [1.231, 8.454, 22.068], [9.976, 5.696, 23.834], [2.982, 9.57, 22.365], [10.315, 10.133, 12.718], [1.394, 4.198, 14.491], [9.029, 6.762, 16.012], [8.182, 4.325, 18.314], [9.357, 0.456, 14.444], [2.986, 6.64, 16.224], [4.788, 0.305, 16.089], [6.382, 3.217, 17.465], [10.098, 2.736, 14.527], [4.51, 9.588, 13.914], [1.57, 8.836, 16.135], [6.205, 8.189, 14.112], [4.512, 4.903, 17.927], [9.984, 4.754, 16.472], [6.267, 4.201, 15.578], [8.568, 4.044, 14.195], [1.152, 5.859, 12.744], [1.825, 9.812, 13.475], [7.392, 6.38, 14.604], [6.818, 1.381, 16.335]]}, "structure_after_r2SCAN": {"cell_angstrom": [10.5, 10.5, 29.0], "elements": "O O Si O O O O Si Si O O Si O O O Si O O Si Si Si O O Si O O O Si O O Si Si O O O O O Si Si O O O Si Si O O Si O O Si O O O O O O O O O Si O Si Si O O O O Si Si O O Si O Hf O Hf O Hf Hf O O Hf Hf O O O O Hf O O O O O O O Hf O Hf O Hf O Hf O O Hf O O Hf O O O Hf O Hf O O O O O Hf O O O Hf O O O O Hf Hf O Hf Hf Hf O O O Hf O O O O O Hf Gd O Dy O O O Gd Dy Dy O Gd Gd O O O O Dy O O O", "tags": "01110100010100111001001000001100110001001010111011101010000110101111011111221112112122221122211211111212211122222222111112111212122112122221122211111111111111111111", "positions_angstrom": [[2.293, 9.936, 7.08], [6.975, 10.328, 10.412], [3.712, 7.06, 11.326], [2.677, 5.843, 10.482], [10.026, 10.475, 7.286], [0.738, 6.778, 14.558], [7.614, 9.796, 5.977], [3.198, 8.731, 6.486], [0.568, 2.601, 8.553], [3.549, 8.719, 11.48], [9.346, 1.275, 5.189], [3.436, 9.822, 12.744], [1.461, 1.271, 8.561], [9.196, 4.045, 5.32], [8.146, 3.034, 11.407], [6.351, 6.332, 9.677], [7.358, 8.645, 12.445], [6.15, 9.936, 8.132], [1.002, 10.329, 7.98], [6.735, 3.788, 11.49], [3.392, 6.002, 7.362], [3.493, 7.612, 7.639], [6.488, 4.71, 12.796], [0.441, 7.893, 5.686], [5.853, 1.203, 6.171], [0.282, 7.858, 7.327], [1.754, 5.787, 7.429], [6.083, 5.442, 6.628], [7.39, 7.551, 9.983], [5.646, 2.565, 11.542], [0.398, 6.431, 8.138], [9.341, 2.633, 6.109], [6.644, 4.843, 10.245], [4.51, 0.703, 10.001], [2.081, 8.043, 5.414], [0.166, 2.857, 7.011], [4.703, 9.292, 6.004], [2.887, 4.393, 9.646], [6.062, 10.117, 6.516], [10.09, 9.16, 5.104], [3.401, 3.164, 10.576], [6.029, 2.026, 8.631], [7.229, 4.669, 14.264], [9.2, 10.286, 5.88], [0.932, 9.388, 9.348], [1.473, 3.86, 9.077], [0.158, 8.312, 10.293], [9.614, 5.577, 7.542], [10.478, 1.905, 12.087], [4.245, 1.867, 11.115], [9.856, 2.578, 9.602], [6.267, 6.156, 8.071], [3.466, 6.489, 12.784], [4.55, 5.86, 6.161], [3.571, 0.928, 12.273], [10.116, 6.56, 5.174], [7.469, 5.895, 5.854], [5.995, 3.833, 6.632], [8.076, 2.392, 7.089], [5.964, 0.515, 9.327], [0.728, 8.036, 11.758], [9.087, 5.544, 5.965], [9.756, 3.058, 11.174], [3.85, 4.76, 8.332], [9.266, 9.147, 10.647], [5.647, 7.379, 16.652], [5.002, 6.868, 10.393], [4.336, 6.526, 17.06], [6.465, 2.39, 7.114], [-0.077, 4.448, 11.621], [0.119, 6.816, 9.65], [7.635, 8.893, 10.894], [8.556, 7.383, 17.749], [8.339, 0.767, 19.503], [5.063, 0.52, 21.495], [8.555, 1.782, 23.074], [9.929, 1.948, 16.344], [1.421, 6.019, 19.184], [3.241, 3.198, 18.37], [6.801, 2.933, 23.502], [4.682, 2.165, 17.493], [10.236, 8.665, 18.209], [10.301, 4.367, 21.971], [9.445, 2.226, 19.023], [5.062, 5.77, 21.489], [10.308, 0.491, 23.448], [1.551, 0.525, 21.49], [5.057, 7.029, 23.071], [10.074, 8.985, 16.084], [1.522, 2.14, 18.218], [10.31, 8.182, 23.501], [8.558, 8.498, 21.687], [5.06, 8.496, 21.682], [6.739, 9.771, 19.835], [0.856, 6.942, 17.403], [5.056, 1.782, 23.074], [10.317, 10.044, 19.847], [5.157, 5.845, 19.525], [7.155, 9.29, 15.72], [8.723, 0.273, 15.92], [2.997, 10.698, 15.894], [1.552, 1.782, 23.072], [6.637, 7.136, 19.254], [1.552, 3.249, 21.681], [1.554, 7.033, 23.067], [3.428, 1.84, 19.778], [1.464, 9.607, 17.927], [10.364, 3.37, 17.74], [6.811, 0.491, 23.445], [5.054, 3.244, 21.679], [3.304, 5.74, 23.433], [10.308, 9.619, 21.974], [8.55, 5.775, 21.49], [3.303, 4.363, 21.968], [8.552, 3.248, 21.683], [1.546, 5.773, 21.487], [8.527, 9.991, 17.928], [3.308, 4.673, 19.856], [6.772, 4.657, 19.821], [1.675, 5.403, 15.64], [5.287, 9.972, 17.702], [3.305, 8.18, 23.499], [6.678, 1.823, 19.25], [5.048, 0.63, 19.341], [10.461, 4.68, 19.601], [6.805, 5.74, 23.447], [3.677, 6.978, 18.516], [6.805, 8.181, 23.504], [6.8, 8.672, 17.854], [6.81, 9.615, 21.976], [8.563, 0.524, 21.492], [1.748, 0.445, 19.374], [8.496, 5.931, 19.278], [6.803, 4.366, 21.973], [10.294, 7.203, 19.67], [10.302, 2.934, 23.501], [3.305, 0.49, 23.441], [8.556, 7.03, 23.075], [3.304, 2.931, 23.499], [1.864, 4.586, 17.629], [3.359, 9.851, 19.892], [1.557, 8.499, 21.677], [10.301, 5.741, 23.443], [3.308, 9.615, 21.974], [10.517, 10.256, 12.502], [1.704, 4.235, 14.095], [9.375, 6.647, 15.826], [8.535, 4.63, 17.793], [9.466, 0.542, 14.137], [3.282, 6.685, 15.867], [5.033, 0.542, 15.77], [6.696, 3.307, 17.331], [10.339, 2.827, 14.304], [4.611, 9.527, 13.844], [1.886, 8.957, 15.733], [6.235, 8.0, 14.208], [4.817, 4.985, 17.606], [10.377, 4.602, 16.01], [6.255, 4.15, 15.41], [8.579, 3.83, 14.102], [1.26, 5.873, 12.514], [1.959, 9.747, 13.439], [7.637, 6.26, 14.569], [7.174, 1.47, 16.246]]}, "notes_on_the_results": {"known_limit": "Where our DFT code holds a lanthanide's 4f shell in the core, it uses pslibrary's PAW files with an added f projector. That projector was set by agreement with VASP, so a repeat in VASP isn't wholly independent. "}, "run_times": ["melt and quench of 2 cells with the learned potential PET-MAD, 64 runs (164 atoms): 2,118 to 5,476 s each on 4 vCPUs (AMD EPYC, Intel Xeon).", "r²SCAN relaxation in VASP, 128 runs (164 atoms): 1,031 to 5,583 s each on 16 vCPUs (AMD EPYC, Intel Xeon).", "HSE06 single point in VASP, 4 runs (164 atoms): 1,487 to 2,239 s each on 16 vCPUs (AMD EPYC)."]}